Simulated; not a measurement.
{"formula": "RbK3Ag2Bi2", "space_group": "Pm", "property": "refractive index and optical absorption", "method": {"name": "r²SCAN+rVV10 by independent particles, moved to HSE06's gap, without excitons, local fields, phonons or spin–orbit coupling", "program": "dft", "known_error": "In our tests on 54 crystals with direct gaps over 1.2 eV, it missed the refractive index measured below the gap by 3% on average, while Abbe numbers were about a quarter too high, and absorption near the edge was often only half the measured."}, "notes": ["If p, d or f levels of Bi form a band edge, spin–orbit coupling mixes them, which can brighten a weak or forbidden transition, though not one that parity forbids, and can shrink the spread between polarisations.", "The onsets share the error of HSE06's gap. In our tests on 56 compounds of Tl, Pb or Bi, HSE06 without spin–orbit coupling missed the measured gap by 0.5 eV on average, and was usually too wide.", "The remaining notes are on the crystal's structure and ground state.", "The gap in r²SCAN+rVV10 is typically 20 to 30% too narrow, by our tests.", "With spin–orbit coupling a gap in r²SCAN+rVV10 is usually too narrow, so it needn't be nearer the real one than the gap without."], "caution": "Some of these results are doubtful; see the notes after them.", "values": {"refractive_index_at_long_wavelengths": 2.84, "electronic_permittivity": 8.04, "refractive_index_at_589_nm": 4.32, "refractive_index_at_589_nm_by_polarisation": {"at 37° from c": 3.4, "along b": 4.47, "at 51° from a": 4.94}, "birefringence_at_long_wavelengths": 0.604, "birefringence_at_589_nm": 1.54, "abbe_number": null, "onset_of_direct_absorption_at_1_per_μm_eV": 1.82, "onset_above_band_gap_eV": 0.47, "onset_of_direct_absorption_at_10_per_μm_eV": 2.11, "direct_absorption_at_589_nm_per_μm": 9.5, "efficiency_of_an_ideal_solar_cell_0.5_μm_thick_by_direct_absorption_percent": 18.8}, "structure": {"cell": {"a": 6.645, "b": 6.338, "c": 6.973, "beta": 103.54}, "sites": [["Rb", "1a", 0, 0, 0], ["K", "1a", 0.3536, 0, 0.6623], ["K", "1b", 0.065, 0.5, 0.3446], ["K", "1b", 0.7132, 0.5, 0.6816], ["Ag", "2c", 0.5366, 0.2503, 0.1728], ["Bi", "1a", 0.7977, 0, 0.4505], ["Bi", "1b", 0.2713, 0.5, 0.8982]], "relaxed_in": "r²SCAN+rVV10", "starting_structure": "a calculated one from the Open Quantum Materials Database"}, "ground_state": {"method": "r²SCAN+rVV10", "program": "dft", "energy_above_hull_meV_per_atom": 1, "magnetic_order": "none"}, "notes_on_the_results": {"notes": ["Every transition is moved up by 0.21 eV, which makes the least direct gap 1.57 eV, as in HSE06. The band gap in HSE06 is 1.35 eV, and without phonons nothing is absorbed between the two.", "The transition across r²SCAN+rVV10's least direct gap, at Γ, is weak: its Kane energy 2|p|²/m is 0.03 eV, as a mean over polarisations. The first transition at that point whose mean Kane energy is 1 eV or more lies 0.24 eV higher.", "Some polarisation reaches 1 per μm at 1.80 eV, and at 1.89 eV all of them do, a spread of 0.09 eV. The first polarisation lies at 51° from c and the last at 36° from c, 87° apart.", "Up to 9 eV, the mean ε₂, smoothed by 0.1 eV, has peaks of 17 at 2.7 eV and 6.6 at 4.5 eV.", "Light of 589 nm lies above the direct gap, so the index there is the real part of a complex one, which we haven't tested and which can change fast with the wavelength. The mean index doesn't rise from 656 nm to 486, where it is 3.79 and 3.77, so it has no Abbe number.", "Sunlight (AM1.5G) offers 34.7 mA/cm² above the band gap of 1.35 eV, of which a film 500 nm thick on a mirror, with no reflection at its front, absorbs 19.6 by direct transitions. With only the radiative loss of a perfect absorber with that gap, a film's efficiency would be 18.8%.", "Spin–orbit coupling, which is left out, narrows the least direct gap by 0.32 eV, and may move the onsets by as much. The absorption at 589 nm could then be much stronger. A solar cell's efficiency could be far from this one."]}, "run_times": {"this_property": ["HSE06 single point (8 atoms, 64 k-points): 41 s on 16 vCPUs (Intel Xeon).", "r²SCAN+rVV10 single point with independent-particle optics (8 atoms, 60 k-points, 30-point k-mesh for the optics, 101 bands, k·p interpolation between the k-points): 70 s on 4 vCPUs (Intel Xeon).", "r²SCAN+rVV10 single point with independent-particle optics (8 atoms, 60 k-points, 1 k-point for the optics, 15 empty bands): 51 s on 4 vCPUs (Intel Xeon).", "Together these used 19 vCPU-minutes."]}}